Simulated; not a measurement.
{"formula": "Cu2HgSiSe4", "space_group": "Pmn2_1", "property": "surface energy and band edges", "of": {"face": "(2 3 0)", "termination": "half a plane of Cu4Hg2Si2Se6, with Se at 0.20 Å beneath it as cut"}, "method": {"name": "r²SCAN on a slab", "program": "dft", "known_error": "In our r²SCAN tests on ten faces, ionisation energies were 0.8 eV too low on average and up to 1.7 (MgO and ZnO), and seven faces' affinities 0.4 eV off on average and up to 1.2; the surface energy is untested."}, "notes": ["The cut leaves half of one plane on each side, and a face that ends in a whole plane can have very different values.", "The cut breaks 4.4 Cu–Se (2.41 to 2.43 Å), 3.3 Hg–Se (2.67 to 2.72 Å) and 1.1 Si–Se (2.31 Å) bonds per nm², for the two new faces together.", "The slab is bare and stoichiometric. A learned potential (PET-OMat) chose its cut and starting positions, from which r²SCAN relaxed it, with its middle held. A reconstruction may have been missed.", "The remaining notes are on the crystal's structure and ground state.", "The ground state's two gaps alone don't show whether spin–orbit coupling has inverted the bands.", "r²SCAN puts Cu's and Ag's filled d levels too high, so such a compound's gap is typically 0.6 to 1.1 eV too narrow, and can close."], "caution": "Some of these results are doubtful; see the notes after them.", "values": {"surface_energy_J_per_m2": 0.27, "ionisation_energy_eV": 5.0, "electron_affinity_eV": 4.7, "gap_at_face_eV": 0.3, "tensile_surface_stress_averaged_over_directions_N_per_m": 0.0, "outer_atoms_move_out_from_slab_middle_A": {"Se": {"least": -0.06, "greatest": 0.31}, "Hg": -0.6, "Si": -0.93, "Cu": -0.74}}, "structure": {"cell": {"a": 8.035, "b": 6.81, "c": 6.589}, "sites": [["Cu", "4b", 0.2517, 0.1738, 0], ["Hg", "2a", 0, 0.6493, 0.002], ["Si", "2a", 0, 0.3214, 0.4939], ["Se", "2a", 0, 0.2886, 0.8426], ["Se", "2a", 0, 0.6492, 0.4066], ["Se", "4b", 0.2268, 0.1574, 0.3642]], "relaxed_in": "r²SCAN", "starting_structure": "a calculated one from the Materials Project", "slab": {"atoms": 144, "thickness_A": 17.8, "surface_cell": {"a": 6.59, "b": 27.69, "gamma": 90.0}}}, "ground_state": {"method": "r²SCAN", "program": "dft", "energy_above_hull_meV_per_atom": 0, "magnetic_order": "none"}, "notes_on_the_results": {"notes": ["Relaxing moves Si atoms by up to 1.1 Å, so the values are of a face that has rearranged, and may no longer end as it was cut.", "HSE06 wasn't run on this slab, and so gives no band edges, but it gives the crystal a gap of 1.05 eV.", "The values leave out spin–orbit coupling, which takes the crystal's gap from 0.30 to 0.28 eV, and can move both band edges. If it inverts the bands, the real face may have states that cross the gap."]}, "run_times": {"this_property": ["The learned potential PET-OMat, first guess at the structure, which DFT may not use (16 atoms): 12 s on 4 vCPUs (AMD EPYC).", "The learned potential PET-OMat, screening and relaxations of candidate slabs, 3 runs (at most 128 atoms): from 57 s (1 face) to 6.8 min (14 faces) on 16 vCPUs (AMD EPYC), summing to 9.7 min.", "r²SCAN relaxation in a fixed cell, 6 runs (cell with vacuum): from 40 s (32 atoms, 12 k-points, 5 steps) to 8.4 min (144 atoms, 4 k-points, 8 steps) on 16 vCPUs (AMD EPYC), summing to 16 min.", "r²SCAN single point, 7 runs: from 25 s (32 atoms, 20 k-points, cell with vacuum) to 6.7 min (144 atoms, 10 k-points, cell with vacuum) on 16 vCPUs (AMD EPYC), summing to 13 min.", "r²SCAN single point, 4 runs: from 34 s (32 atoms, 6 k-points, cell with vacuum) to 57 s (16 atoms, 105 k-points) on 4 vCPUs (AMD EPYC), summing to 3.1 min.", "r²SCAN single point with band energies, 3 runs (cell with vacuum): from 1.7 min (48 atoms, 20 k-points, bands at 16 k-points) to 12 min (144 atoms, 10 k-points, bands at 10 k-points) on 16 vCPUs (AMD EPYC), summing to 16 min.", "r²SCAN single point with band energies (16 atoms, 54 k-points, bands at 1 k-point): 30 s on 4 vCPUs (AMD EPYC).", "HSE06 single point with band energies (16 atoms, 54 k-points, bands at 1 k-point): 61 s on 16 vCPUs (AMD EPYC).", "HSE06 single point, 2 runs (32 atoms, 6 k-points, cell with vacuum): 14 to 54 min each on 16 vCPUs.", "Together these used 33 vCPU-hours.", "These runs were for 3 cuts of its faces together."]}}